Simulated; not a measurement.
{"formula": "MnTiO3", "space_group": "R-3", "property": "the electronic and static permittivities, Born charges and optical vibrations at Γ", "method": {"name": "the dielectric response, starting from the crystal as relaxed in PBE+U (U = 3.9 eV on Mn)", "program": "our DFT code", "run_in": "PBE+U", "as_run": ["Our DFT code calculated the response to a field and the vibrations at Γ by perturbation theory in PBE+U, for the relaxed crystal, in its magnetic order."], "by_quantity": ["birefringence: PBE+U, of the electrons alone, at long wavelengths; in size", "refractive index: PBE+U, of the electrons alone, at long wavelengths"], "in_general": "Perturbation theory gives the electronic permittivity and, except in most magnets, the Born charges. Where it can't take the ground state's functional, another stands in. Harmonic vibrations give the ions' part. Against measurements, r²SCAN's electronic permittivity was typically 5% off (HSE06's 2%), at worst 31% high or 66% low, and the top frequency 3%. Across 120 crystals, r²SCAN's static permittivity was typically 4% off below 20, and 21% above. Our DFT code gives the electrons' response and force constants. A repeat uses VASP. Our own scripts take slopes where runs give only forces or Berry phases, impose symmetry and sum rules, find the modes, and apply Gonze and Lee's formulas."}, "notes": ["Our DFT code calculated the response to a field and the vibrations at Γ by perturbation theory in PBE+U, for the relaxed crystal, in its magnetic order."], "structure": {"cell": {"a": 5.187, "c": 14.506}, "sites": [["Mn", "6c", 0, 0, 0.1406], ["Ti", "6c", 0, 0, 0.3535], ["O", "18f", 0.0129, 0.3779, 0.9232]], "relaxed_in": "PBE+U (U = 3.9 eV on Mn)", "starting_structure": "a measured one from the Crystallography Open Database"}, "values": {"electronic_permittivity": 5.7, "static_permittivity": 24.9, "refractive_index": 2.387, "birefringence": 0.223, "lowest_optical_vibration_at_Γ_in_cm⁻¹": 150, "highest_vibration_at_Γ_without_the_longitudinal_shift_in_cm⁻¹": 659, "highest_vibration_at_Γ_with_the_longitudinal_shift_in_cm⁻¹": 718}, "notes_on_the_results": {"notes": ["Electronic permittivity ε∞, with the ions held: 6.05 in the plane of a and b and 5.00 along c, with a mean of 5.70. Well below the gap and above the vibrations, the mean gives a refractive index of 2.387, and the birefringence is 0.223, with the lower index for a field along c.", "Born charges in e, as means over directions: Mn +2.69, Ti +4.92 (principal values +3.29, +5.74 and +5.74), O −2.54 (principal values −3.86, −2.40 and −1.35).", "Static permittivity, with the ions free and the cell held: 28.3 in the plane of a and b and 18.1 along c, with a mean of 24.9. Of the 19.2 that the ions add to the mean, 7.53 comes from the vibration at 259 cm⁻¹ (kinetic energy 69% O and 24% Ti), 3.38 from that at 202 cm⁻¹ (55% Mn and 41% O) and 2.96 from that at 190 cm⁻¹ (56% Mn, 22% O and 22% Ti). The polar vibrations' mean frequency, weighted by what each adds and taken over inverse squares, is 251 cm⁻¹.", "Optical vibrations at Γ, without the longitudinal shift, run from 150 to 659 cm⁻¹, and number 27. The lowest one's kinetic energy is 90% Mn, and the highest one's 98% O. With the field that a long polar wave brings, the highest frequency in any direction is 718 cm⁻¹, and that vibration's kinetic energy is 69% O and 29% Ti."]}, "run_times": {"this_calculation": ["Our DFT code, PBE+U DFPT Γ-point phonons, permittivity and Born charges with their ground state (10 atoms, 162 k-points, spin-polarised): 4.9 min on 16 vCPUs (Intel Xeon)."]}}